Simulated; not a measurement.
{"formula": "Sr22Nb10O47", "space_group": "P1", "property": "effective masses", "method": {"name": "r²SCAN without spin–orbit coupling or phonons, as the bare bands' conductivity masses, averaged over each edge's carriers at 300 K", "program": "The DFT code and BoltzTraP2 26.3.1"}, "notes": ["A carrier's mass is the harmonic mean over directions.", "The distance to the next band is the least at one k-point, among the states within 0.1 eV of the edge.", "A density-of-states mass gives the effective density of states at 300 K, and can lie under the conductivity mass where a band isn't parabolic.", "Values are capped at 50 mₑ. A heavier mass is only rough, and the interpolation's noise can make it far too light.", "Coordinates of k are in the reciprocal axes of the conventional cell.", "The remaining notes are on the crystal's structure and ground state.", "In a wide-gap oxide of Ti, V, Nb, Ta, Mo or W, the gap in r²SCAN is typically 0 to 15% below the measured edge of absorption, by our tests."], "caution": "Some of these results are doubtful; see the notes after them.", "values": {"electron_mass_mₑ": 8.5, "electron_masses_by_direction_mₑ": {"at 14° from the normal to the ac plane": 4.7, "at 13° from a": 7.0, "normal to the ab plane": "over 50"}, "electron_density_of_states_mass_mₑ": 3.0, "effective_density_of_conduction_states_at_300_K_per_cm3": 1.3e+20, "conduction_bottom_at": "zone-boundary point k = (0.5, −0.5, 0)", "distance_to_the_next_conduction_band_eV": 0.26, "hole_mass_mₑ": 10, "hole_masses_by_direction_mₑ": {"at 5° from b": 4.1, "at 5° from the normal to the bc plane": 18, "normal to the ab plane": "over 50"}, "hole_density_of_states_mass_mₑ": 3.6, "effective_density_of_valence_states_at_300_K_per_cm3": 1.7e+20, "valence_top_at": "zone-boundary point k = (0.5, 0, −0.5)", "distance_to_the_next_valence_band_eV": 0.11}, "structure": {"cell": {"a": 5.987, "b": 5.864, "c": 39.873, "alpha": 87.09, "beta": 91.97, "gamma": 119.08}, "sites": [["Sr", "1a", 0, 0, 0], ["Sr", "1a", -0.0042, 0.0919, 0.8378], ["Sr", "1a", 0.0775, 0.8989, 0.216], ["Sr", "1a", 0.123, 0.8574, 0.38], ["Sr", "1a", 0.2095, 0.7279, 0.761], ["Sr", "1a", 0.2004, 0.7557, 0.596], ["Sr", "1a", 0.3214, 0.7175, 0.9359], ["Sr", "1a", 0.3253, 0.7295, 0.8508], ["Sr", "1a", 0.46, 0.592, 0.1406], ["Sr", "1a", 0.4363, 0.5699, 0.2327], ["Sr", "1a", 0.4396, 0.5707, 0.3169], ["Sr", "1a", 0.5836, 0.4497, 0.5212], ["Sr", "1a", 0.557, 0.4261, 0.6139], ["Sr", "1a", 0.5588, 0.4318, 0.7005], ["Sr", "1a", 0.6489, 0.393, 0.8995], ["Sr", "1a", 0.6516, 0.3357, 0.9889], ["Sr", "1a", 0.7745, 0.2742, 0.0827], ["Sr", "1a", 0.7666, 0.244, 0.2799], ["Sr", "1a", 0.7747, 0.1932, 0.3693], ["Sr", "1a", 0.8986, 0.1312, 0.463], ["Sr", "1a", 0.877, 1.052, 0.7473], ["Sr", "1a", 0.8842, 0.0981, 0.6596], ["Nb", "1a", 0.1145, 0.8986, 0.1159], ["Nb", "1a", 0.1043, 0.9045, 0.2987], ["Nb", "1a", 0.2376, 0.7556, 0.4961], ["Nb", "1a", 0.2183, 0.7608, 0.6789], ["Nb", "1a", 0.3365, 0.7134, 0.034], ["Nb", "1a", 0.4599, 0.571, 0.4144], ["Nb", "1a", 0.5994, 0.3324, 0.7984], ["Nb", "1a", 0.8204, 0.2624, 0.1781], ["Nb", "1a", 0.943, 0.1193, 0.5587], ["Nb", "1a", 0.9878, 0.0526, 0.9188], ["O", "1a", 0.0133, 0.8571, 0.706], ["O", "1a", 0.0748, 0.7083, 0.1575], ["O", "1a", 0.0159, 0.5801, 0.3267], ["O", "1a", 0.1599, 0.3193, 0.1862], ["O", "1a", 0.0595, 0.368, 0.8883], ["O", "1a", 0.1041, 0.4633, 0.4166], ["O", "1a", 0.2481, 1.0781, 0.4935], ["O", "1a", 0.1988, 0.5673, 0.5378], ["O", "1a", 0.2827, 0.1772, 0.5666], ["O", "1a", 0.1595, 0.2079, 0.2677], ["O", "1a", 0.1461, 0.4485, 0.7092], ["O", "1a", 0.3255, 0.8292, 0.0879], ["O", "1a", 0.2044, 0.9692, 0.8886], ["O", "1a", 0.2349, 0.1227, 0.7838], ["O", "1a", 0.2972, 0.2692, 0.9462], ["O", "1a", 0.2726, 1.0542, 0.6464], ["O", "1a", 0.4487, 0.6858, 0.4682], ["O", "1a", 0.3255, 0.8563, 0.9917], ["O", "1a", 0.3224, 0.8303, 0.2671], ["O", "1a", 0.3534, 0.4131, 0.0263], ["O", "1a", 0.4192, 0.124, 0.3257], ["O", "1a", 0.4494, 0.7159, 0.3722], ["O", "1a", 0.4412, 0.6856, 0.6482], ["O", "1a", 0.5996, 0.2198, 0.1412], ["O", "1a", 0.5015, 0.421, 0.8372], ["O", "1a", 0.7318, 0.3896, 0.2137], ["O", "1a", 0.4763, 0.2711, 0.4062], ["O", "1a", 0.53, 0.9843, 0.7068], ["O", "1a", 0.7247, 1.0764, 0.5216], ["O", "1a", 0.5978, 0.9957, 0.7984], ["O", "1a", 0.6831, 0.9056, 0.1898], ["O", "1a", 0.8542, 0.2494, 0.594], ["O", "1a", 0.6775, 1.0052, 0.0364], ["O", "1a", 0.6843, 0.8498, 0.888], ["O", "1a", 0.7982, 0.7021, 0.0992], ["O", "1a", 0.6909, 0.5582, 0.7596], ["O", "1a", 0.8048, 0.7631, 0.5709], ["O", "1a", 0.7789, 0.1355, 0.9476], ["O", "1a", 0.8012, 0.862, 0.4169], ["O", "1a", 0.7904, 0.6911, 0.2709], ["O", "1a", 0.9207, 0.5594, 0.4796], ["O", "1a", 0.9048, 0.991, 0.3288], ["O", "1a", 0.8881, 0.7266, 0.9467], ["O", "1a", 0.9048, 0.5332, 0.6526], ["O", "1a", 0.981, 0.6064, 0.0363], ["O", "1a", 1.1222, 0.2199, 0.1134], ["O", "1a", 0.9676, 0.4753, 0.8102]], "relaxed_in": "r²SCAN", "starting_structure": "a calculated one from the Materials Project"}, "ground_state": {"method": "r²SCAN", "program": "dft", "energy_above_hull_meV_per_atom": 57, "magnetic_order": "none"}, "notes_on_the_results": {"notes": ["Electrons, whose edge lies at the zone-boundary point k = (0.5, −0.5, 0): 4.73 mₑ at 14° from the normal to the ac plane, 7.01 at 13° from a and over 100000 normal to the ab plane, with a harmonic mean of 8.47. Their density-of-states mass, with all bands and valleys, is 2.95 mₑ. At the edge's own wavevector, the next band lies 0.33 eV higher. Among the states within 0.1 eV of the edge, that vertical distance falls to about 0.26 eV.", "Holes, whose edge lies at the zone-boundary point k = (0.5, 0, −0.5): 4.10 mₑ at 5° from b, 18.2 at 5° from the normal to the bc plane and over 100000 normal to the ab plane, with a harmonic mean of 10.0. Their density-of-states mass, with all bands and valleys, is 3.56 mₑ. At the edge's own wavevector, the next band lies 0.21 eV lower. Among the states within 0.1 eV of the edge, that vertical distance falls to about 0.11 eV.", "The remaining notes are on the crystal's structure and ground state.", "The crystal's relaxation moved far from the starting structure."], "on_the_method": {"known_error": "We have no test on bands as narrow as its electrons' and holes', whose masses depend strongly on the functional, and whose real carriers often hop as small polarons."}}, "run_times": {"this_property": ["r²SCAN single point with band energies, 6 runs (79 atoms, 16 k-points): from 63 s (bands at 25 k-points) to 12 min (bands at 160 k-points) on 16 vCPUs, summing to 39 min.", "BoltzTraP2, band interpolation and Boltzmann transport (79 atoms, 10 bands, 122 irreducible k-points): 3 s on 4 vCPUs (AMD EPYC).", "Together these used 10 vCPU-hours."]}}